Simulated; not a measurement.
{"formula": "LiPtH2F8", "space_group": "P-1", "property": "band gap", "method": {"name": "HSE06, without phonons or spin–orbit coupling", "program": "dft", "known_error": "In our one test on a magnet of a 4d or 5d metal HSE06's gap was about 2 eV wider than the measured one, and in 44 magnetic insulators of 3d metals it missed by 0.7 eV on average."}, "notes": ["The least direct gap is taken within one spin.", "HSE06's band edges were sought on its k-mesh, at points where the ground state's bands lie at or near their edges, and where its own levels pointed to a narrower gap. So a place that symmetry doesn't fix is usually taken from those bands, and is only rough.", "Spin–orbit coupling, which is left out, may change this gap.", "Coordinates of k are in the reciprocal axes of the conventional cell.", "The remaining notes are on the crystal's structure and ground state.", "The magnetic orders were compared without spin–orbit coupling, which is strong on Pt, and can change which is lowest.", "r²SCAN+rVV10 can choose the wrong magnetic order, or give one to a crystal that really has none."], "caution": "The crystal's structure or ground state is in some doubt; see the notes after the results.", "structure": {"cell": {"a": 4.498, "b": 4.806, "c": 6.087, "alpha": 81.93, "beta": 89.05, "gamma": 89.45}, "sites": [["Li", "1a", 0, 0, 0], ["Pt", "1b", 0, 0, 0.5], ["H", "2i", 0.2541, 0.4924, 0.8543], ["F", "2i", 0.2277, 0.8187, 0.7484], ["F", "2i", 0.228, 0.8603, 0.2757], ["F", "2i", 0.2429, 0.317, 0.4787], ["F", "2i", 0.2597, 0.3221, 0.9544]], "relaxed_in": "r²SCAN+rVV10", "starting_structure": "a calculated one from the Alexandria database"}, "values": {"band_gap_eV": 1.85, "gap_type": "indirect, but nearly direct", "valence_top_at": "near k = (−0.02, 0.31, 0.15)", "conduction_bottom_at": "zone-boundary point k = (0.5, 0, 0.5)", "least_direct_gap_eV": 1.88, "least_direct_gap_at": "zone-boundary point k = (0.5, 0, 0.5)", "band_gap_with_spin_orbit_eV": null, "sizes_of_the_largest_moments_within_atomic_spheres_μB": {"Pt": 0.42, "F": 0.13}}, "ground_state": {"method": "r²SCAN+rVV10", "program": "dft", "energy_above_hull_meV_per_atom": 27, "band_gap_eV": 0.39, "band_gap_with_spin_orbit_eV": 0.32, "magnetic_order": "ferromagnetic", "kind_of_order_is_decided_in_this_method": false}, "notes_on_the_results": {"notes": ["Both edges belong to the minority spin.", "HSE06 with spin–orbit coupling isn't set up here for magnets. The change that the coupling makes in r²SCAN+rVV10 would leave a gap of 1.79 eV, but what it does to this partly filled shell there needn't hold in HSE06.", "The remaining notes are on the crystal's structure and ground state.", "The magnetic order is undecided, since the lowest states are too close to rank with confidence."]}, "run_times": {"this_property": ["HSE06 single point with band energies (12 atoms, 64 k-points, bands at 3 k-points, spin-polarised): 28 s on 16 vCPUs (Intel Xeon)."]}}